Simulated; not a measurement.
{"formula": "CaPdSn6", "space_group": "Amm2", "property": "orbital make-up of the electronic states", "method": {"name": "r²SCAN, with Löwdin's projections of the states", "program": "our DFT code", "known_error": "In our tests on 61 crystals, our DFT code and VASP agreed within 0.05 eV on a centre and 1 point on a share nine times in ten, but another choice of orbitals often changes a share by 10 to 60% of itself, and typically moves a centre by 0.1 eV, or by 0.3 for an early metal's d and 0.7 for a metal's p."}, "notes": ["Our DFT code projects the states on free atoms' orbitals, made orthogonal by Löwdin's method, and our own script averages over energy, so counts and shares are approximate.", "A shell's centre is the mean energy of the middle 80% of its filled states, over all its element's atoms, and its marks are the means around their 10% and 90% points. Its count includes its share of the bonds, so a formally empty shell has one too.", "Energies are from the Fermi level, and states are counted down to −12 eV, or −17 for Sn 5s and Sn 5p. A shell may have gaps between its marks, so its centre is a mean and needn't be a level. Weight in a distant band can pull a mark far out, and the centre too.", "Densities of states are of both spins, and are converged to about 5%, except beside narrow peaks and in dips. Those at the Fermi level are averaged over about 0.1 eV, so beside a steep edge they take in its tail.", "The rest of the states lies in shells that aren't named, such as most elements' outer s, or in no orbital, as between the atoms. Most metals' empty p shells aren't projected on, so their neighbours' counts and shares take in part of that weight.", "The empty d shell of Ca is projected on for the shares, and not for the counts.", "The d shell of Ca is wide enough to take in part of the neighbours' states, so its weight at the Fermi level can be too high.", "These states are calculated without spin–orbit coupling, which would split Sn 5p.", "The remaining notes are on the crystal's structure and ground state.", "r²SCAN puts grey tin, the reference for Sn, about 0.1 eV per atom too far below white tin, the metal (against the real difference in Mehl et al., arXiv:2010.07168). So a metal's formation energy can be about 0.1 eV too high for each Sn atom, as our fit to measured intermetallics also finds, with a wide scatter. That changes its energy above the hull only where elemental Sn is a competing phase."], "values": {"filled_shells": {"Pd 4d": {"electrons_per_atom": 9.3, "centre_eV": -3.43, "lower_mark_eV": -5.1, "upper_mark_eV": -2.0}, "Sn 5s": {"electrons_per_atom": 1.6, "centre_eV": -6.84, "lower_mark_eV": -10.0, "upper_mark_eV": -1.8}, "Sn 5p": {"electrons_per_atom": 2.6, "centre_eV": -3.12, "lower_mark_eV": -8.0, "upper_mark_eV": -0.6}}, "states_at_the_fermi_level_per_eV_per_atom": 0.42, "mean_states_per_eV_per_atom_in_ranges_from_the_fermi_level": {"−1.5 to 0 eV": 0.48, "−0.3 to 0 eV": 0.38, "0 to 0.3 eV": 0.46, "0 to 1.5 eV": 0.45}, "shares_at_the_fermi_level_percent": {"Sn 5p": 68, "Sn 5s": 12, "Ca 3d": 9, "Pd 4d": 5, "the rest": 6}, "states_at_the_fermi_level_per_eV_per_atom_of_its_element": {"Ca 3d": 0.31, "Pd 4d": 0.18, "Sn 5s": 0.067, "Sn 5p": 0.38}}, "structure": {"cell": {"a": 4.311, "b": 8.67, "c": 11.048}, "sites": [["Ca", "2a", 0, 0, 0], ["Pd", "2a", 0, 0, 0.4019], ["Sn", "2b", 0.5, 0, 0.2336], ["Sn", "2b", 0.5, 0, 0.769], ["Sn", "4d", 0, 0.2452, 0.7441], ["Sn", "4e", 0.5, 0.1778, 0.5054]], "relaxed_in": "r²SCAN", "starting_structure": "a calculated one from the Alexandria database"}, "ground_state": {"method": "r²SCAN", "program": "our DFT code", "energy_above_hull_meV_per_atom": 149, "magnetic_order": "none"}, "notes_on_the_results": {"notes": ["Within 1.5 eV of the Fermi level the density of states, per eV and atom and averaged over about 0.1 eV, is highest (0.57) at −0.85 eV. Within 1.5 eV of the Fermi level it is lowest (0.37) at +0.90 eV."]}, "run_times": {"this_property": ["Our DFT code, r²SCAN single point with density of states, 2 runs (8 atoms, 200 k-points, 1,500-point k-mesh for the density of states): 34 to 35 s each on 16 vCPUs (AMD EPYC).", "Of these, the runs added for the analysis of the shells (methods run: r²SCAN) used 9.3 vCPU-minutes.", "Of these, the runs added for the analysis of the Fermi level (methods run: r²SCAN) used 9.1 vCPU-minutes.", "A calculation may also rest on runs that weren't added for it."]}}